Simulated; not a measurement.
{"formula": "Hf3TiIn2C2", "space_group": "P3m1", "property": "plasma frequency and Fermi velocity", "method": {"name": "r²SCAN", "program": "The DFT code and BoltzTraP2 26.3.1", "known_error": "In our tests on 28 metals, its plasma frequencies missed the measured ones by 13% in the median and were mostly too high, most of all in the magnets Fe and FeSn, at 1.7 and 2.6 times the measured."}, "notes": ["BoltzTraP2 interpolated the bands from 1117 irreducible k-points. The sums over the Fermi surface are at 300 K, without spin–orbit coupling. The plasma frequency is Drude's, unscreened. All electrons are taken to have one mean free path λ, which isn't calculated. Correlations that make electrons heavier are left out."], "values": {"plasma_frequency_eV": 3.96, "rms_fermi_velocity_1e5_m_per_s": 6.41, "resistivity_times_mean_free_path_1e-16_ohm_m2": 20.6, "lowest_plasma_frequency_eV": 1.82, "highest_plasma_frequency_eV": 4.67, "resistivity_times_mean_free_path_along_best_axis_1e-16_ohm_m2": 15.1, "resistivity_times_mean_free_path_along_worst_axis_1e-16_ohm_m2": 75.9}, "structure": {"cell": {"a": 3.274, "c": 14.627}, "sites": [["Hf", "1a", 0, 0, 0], ["Hf", "1a", 0, 0, 0.3413], ["Hf", "1b", "1/3", "2/3", 0.5092], ["Ti", "1b", "1/3", "2/3", 0.8426], ["In", "1a", 0, 0, 0.6806], ["In", "1b", "1/3", "2/3", 0.1707], ["C", "1c", "2/3", "1/3", 0.425], ["C", "1c", "2/3", "1/3", 0.9156]], "relaxed_in": "r²SCAN", "starting_structure": "a calculated one, made by putting other elements into a structure from the Materials Project or the Crystallography Open Database and relaxing it with the learned potential PET-OMat"}, "ground_state": {"method": "r²SCAN", "program": "dft", "energy_above_hull_meV_per_atom": 16, "magnetic_order": "none"}, "notes_on_the_results": {"notes": ["The plasma frequency is 4.67 eV in the ab plane and 1.82 along c, with a root mean square of 3.96. On their own k-mesh, these sums have 0.25 states per eV and atom at the Fermi level.", "The resistivity times λ is 15.1 × 10⁻¹⁶ Ω m² in the ab plane and 75.9 along c, with a harmonic mean of 20.6."]}, "run_times": {"this_property": ["r²SCAN single point with band energies (8 atoms, 432 k-points, bands at 88 k-points): 26 s on 4 vCPUs (AMD EPYC).", "r²SCAN single point with band energies, 6 runs (8 atoms, 432 k-points): from 13 s (bands at 198 k-points) to 31 s (bands at 1,117 k-points) on 16 vCPUs (AMD EPYC), summing to 2.2 min.", "BoltzTraP2, band interpolation and Boltzmann transport, 4 runs (8 atoms, 5 bands): from 6 s (198 irreducible k-points) to 10 s (1,117 irreducible k-points) on 4 vCPUs (AMD EPYC), summing to 30 s.", "Together these used 39 vCPU-minutes."]}}